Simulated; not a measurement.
{"formula": "Cs2KUS4", "space_group": "P2/m", "property": "relaxed structure and formation energy", "method": {"name": "r²SCAN+rVV10", "program": "dft", "known_error": "On compounds of Pa to Cm in our tests, with or without rVV10, it missed over 50 measured formation enthalpies by 0.07 to 0.08 eV per atom and 147 volumes by 2.2% on average. Its competing phases and elements may have used any of our builds. Put on one zero, their energies agreed within 0.13 meV per atom in nine of ten, but about one magnetic run in fifty ended in another state."}, "notes": ["A learned potential took the relaxation's first steps, and DFT finished it. No distortion of lower symmetry was looked for, except any that an order of spins or orbitals brings, so the crystal may be unstable against one.", "The values with spin–orbit coupling rest on a further run, with no atom moved and the spins started along c. All the others leave it out. With Pa to Cm we haven't tested the coupling's effect on the formation energy against measurement, and it can differ much between functionals and between programs.", "The hull is built from a list of measured and predicted phases of these elements, in the same method. Most of those were relaxed by a learned potential and then loosely by DFT, which in a few left the potential's cell as it was.", "In our tests the cohesive energies of Th to Cm missed by up to 1 eV per atom.", "A label such as Cs1 counts that element's sites, in the structure's order.", "The formation energy is relative to bcc Cs, bcc K, α-U and orthorhombic S₈.", "Our list of phases has no other structure of this formula, so none was compared.", "A partly filled 5f shell has several states in r²SCAN, and a calculation can end in one that is up to 0.1 eV per atom above the lowest, with another gap and another ranking of the magnetic orders.", "The moments on uranium are the spins alone, without the orbital moment, which opposes the spin and is usually as large or larger. The real moments on uranium, and their order, may be quite different, or they may vanish.", "Uranium has no stable isotope, so this crystal is radioactive.", "Its gap is called direct or indirect in the zone of the magnetic cell, which is twice as large as the crystal's primitive cell and folds its bands. r²SCAN puts the filled 5f levels of uranium too high and the empty ones too low, so the real gap may be much wider than r²SCAN's.", "With spin–orbit coupling a gap in r²SCAN+rVV10 is usually too narrow, so it needn't be nearer the real one than the gap without.", "r²SCAN+rVV10 can choose the wrong magnetic order, or give one to a crystal that really has none."], "values": {"formation_energy_eV_per_atom": -1.595, "energy_above_hull_meV_per_atom": 21, "cohesive_energy_eV_per_atom": 4.19, "band_gap_eV": 1.14, "gap_is_direct": true, "least_direct_gap_eV": 1.14, "density_g_per_cm3": 4.4, "volume_Å3_per_atom": 31.63, "magnetic_order": "antiferromagnetic", "kind_of_order_is_decided_in_this_method": true, "net_moment_μB_per_formula_unit": 0.0, "formation_energy_with_spin_orbit_eV_per_atom": -1.606, "band_gap_with_spin_orbit_eV": 0.82, "dimensions_of_bonding": 3, "is_polar": false, "nearest_neighbours_Å": {"U–S": 2.53, "K–S": 3.1, "Cs–S": 3.36}, "neighbours": {"Cs1": "6 S (4 at 3.63 and 2 at 3.88 Å) [CsS₆ octahedron, angles 71 to 109°]", "Cs2": "6 S (4 at 3.36 and 2 at 3.38 Å)", "K": "6 S (4 at 3.10 and 2 at 3.13 Å) [KS₆ octahedron, angles 73 to 107°]", "U": "6 S (2 at 2.53 and 4 at 2.74 Å) [US₆ octahedron, angles 80 to 100°]", "S1": "1 U at 2.53 Å, 2 K at 3.10 Å and 3 Cs (2 at 3.36 and 1 at 3.88 Å)", "S2": "2 U at 2.74 Å (100° apart), 1 K at 3.13 Å and 3 Cs (1 at 3.38 and 2 at 3.63 Å)"}, "lowest_mixture_of_other_formulas": [{"formula": "Cs3US4", "space_group": "P2/c", "share_of_atoms": 0.667, "formation_energy_eV_per_atom": -1.606, "structure_is_by_analogy": true}, {"formula": "K3US4", "space_group": "P2/c", "share_of_atoms": 0.333, "formation_energy_eV_per_atom": -1.636, "structure_is_from": "Alexandria"}], "energy_above_that_mixture_meV_per_atom": 21}, "structure": {"cell": {"a": 7.62, "b": 4.201, "c": 8.275, "beta": 107.24}, "sites": [["Cs", "1a", 0, 0, 0], ["Cs", "1e", 0.5, 0.5, 0], ["K", "1f", 0, 0.5, 0.5], ["U", "1g", 0.5, 0, 0.5], ["S", "2m", 0.2896, 0, 0.6852], ["S", "2n", 0.307, 0.5, 0.3189]], "relaxed_in": "r²SCAN+rVV10", "before_relaxation": {"source": "a calculated one from the Alexandria database", "space_group": "P2/m", "cell": {"a": 7.809, "b": 4.245, "c": 8.353, "beta": 108.04}, "sites": [["Cs", "1a", 0, 0, 0], ["Cs", "1e", 0.5, 0.5, 0], ["K", "1f", 0, 0.5, 0.5], ["U", "1g", 0.5, 0, 0.5], ["S", "2m", 0.2944, 0, 0.6823], ["S", "2n", 0.3096, 0.5, 0.3192]]}}, "notes_on_the_results": {"notes": ["Through its 6 S, U shares edges with 2 U. That count leaves out Cs and K."]}, "run_times": {"relaxation_and_ground_state": ["The learned potential PET-OMat, first guess at the structure, which DFT may not use (8 atoms): 9 s on 4 vCPUs (AMD EPYC).", "r²SCAN+rVV10 single point, 6 runs (8 atoms): from 13 s (72 k-points, light settings) to 33 s (72 k-points, spin-polarised, light settings) on 4 vCPUs (Intel Xeon), summing to 2.6 min.", "r²SCAN+rVV10 single point, 10 runs (spin-polarised): from 4 s (16 atoms, 36 k-points, light settings) to 23 s (8 atoms, 192 k-points) on 16 vCPUs, summing to 1.9 min.", "r²SCAN+rVV10 relaxation (8 atoms, 72 k-points, spin-polarised, 7 steps): 1.7 min on 16 vCPUs (Intel Xeon).", "r²SCAN+rVV10 single point with band energies, 3 runs (16 atoms, spin-polarised): from 9 s (16 k-points, bands at 14 k-points) to 57 s (80 k-points, bands at 65 k-points) on 16 vCPUs, summing to 82 s.", "r²SCAN+rVV10+SOC single point with band energies, 2 runs (16 atoms, 16 k-points): 21 s (bands at 14 k-points) and 1.9 min (with a search for the band edges over many further k-points) on 16 vCPUs.", "Together these used 2.1 vCPU-hours."]}}